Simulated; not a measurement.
{"fragment": "SiClF", "formula": "SiClF", "face": "C54-TiSi₂(131)", "about": "Part of a network of reactions for the thermal atomic layer deposition of TiSi2 on itself. The slab was cut from the crystal at rev-vdW-DF2's lattice (a = 4.805, b = 8.267, c = 8.541 Å), and is 7.5 Å thick, with its lowest 50% of atoms held and Si and Ti outermost. In rev-vdW-DF2 its surface energy is 10% above that of the lowest face that was tried, (111), at chemical potentials midway between those of the film's equilibria with its two neighbouring solids. In rev-vdW-DF2's tests of this slab with Cl, CO and an adatom, a finer k-mesh than the energies' moved an energy of adsorption by up to 0.01 eV (0.8%), a wider cell (where the site was the same) by 0.008 eV (0.5%), and more held layers by 0.01 eV (0.7%), where the percentages are of those energies' mean size. By rev-vdW-DF2's static energies this ending would take up more Si even at the film's Si-poor limit, so a lone fragment here binds to a face that would probably be partly covered. The film is taken to be this form of the crystal, though it may grow in another, or be amorphous.", "method": "Plane-wave PAW DFT. rev-vdW-DF2 made the structures and vibrations, from starts that learned potentials proposed, and r²SCAN+rVV10, optB88-vdW and RPBE are single points on those structures. optB88-vdW is close kin to rev-vdW-DF2, so their agreement shows little, and RPBE has no dispersion, so it binds large fragments too weakly. A star marks what is adsorbed. Each fragment is alone in its cell on a clean face, where a film that grows is crowded and rough. Energies are electronic, with no zero-point energy unless they say so. The slab is Ti24Si48, with its lowest 36 atoms held, in a cell of 1.11 nm² by 22.5 Å, with a dipole correction. Its k-mesh is 2×2 shifted for structures and 3×3 shifted for energies, which are extrapolated from a Gaussian smearing of 0.2 eV. Each energy had a search for lower electronic states. rev-vdW-DF2's also tested for a magnet, and the other methods have spin only where it found one. Free molecules and solids were relaxed in rev-vdW-DF2 too, in cells and meshes of their own, and each method has one cutoff for them and the slab. Atoms count as bonded within 1.22 times the sum of their covalent radii plus 0.1 Å, and hollows of different stacking aren't told apart. Wavenumbers are with the slab held still, so by the reduced mass the stretch of a bond to one of its atoms is too low, by up to about half where that atom is much the lighter.", "search": "The learned potential PET-MAD relaxed 112 starts, which were made by docking it at random sites. It then tried 64 changes to the lowest. Another learned potential relaxed 144 more starts. DFT relaxed 3 of the proposed structures.", "known_errors": ["Against 9 binding energies of H, O and small molecules on Ru, Rh and Ir, derived from measurements, the mean absolute error was 0.33 eV (29% of the mean size) in rev-vdW-DF2, 0.49 (43%) in r²SCAN+rVV10, 0.33 (29%) in optB88-vdW and 0.29 (25%) in RPBE. In rev-vdW-DF2, all of them were too strong. RPBE's error is mostly that of NH₃ and two alkanes, which it binds too weakly or not at all. In rev-vdW-DF2, 7 differences between them of over 0.2 eV (0.61 on average) were 25% off, and 100% had the right sign. So rev-vdW-DF2 missed our pass mark (0.2 eV and 25%, with differences under 50% off and 85% right in sign). Trends between faces are barely tested. No measured case had a halogen, a precursor or a large ligand, or was on Mo or a compound.", "A random 75 early fragments were searched again, about three times as hard and from another seed. In rev-vdW-DF2 that found a state over 0.1 eV lower (3% of a mean formation energy) in 6 of them, by at most 0.8 eV. The larger ones among them had had about 50 to 65 starts on PET-MAD, where later ones have 112."], "first_starts_that_became_something_else_on_PET-MAD": {"SiF* + Cl*": 20, "Cl* + F* + Si*": 3, "SiCl* + F*": 1}, "formation_energy_eV": {"reaction": "HF(g) + SiH4(g) + HCl(g) → SiClF* + 3 H2(g)", "rev-vdW-DF2": -3.56, "r²SCAN+rVV10": -3.78, "optB88-vdW": -3.56, "RPBE": -2.67, "range": "1.11 eV, 33% of their mean size (0.22 eV without RPBE)", "signs": "agree"}, "in_rev-vdW-DF2": {"bonded": "F to 1 Ti; Si to 3 Si and 2 Ti; Cl to 1 Ti", "bonds_to_the_slab_Å": {"F1–Ti(s)": [2.21], "Si2–Si(s)": [2.33, 2.36, 2.56], "Si2–Ti(s)": [2.74, 2.75], "Cl3–Ti(s)": [2.6]}, "own_bonds_Å": {"F1–Si2": 1.76, "Si2–Cl3": 2.23}, "bader_charge_e": -0.69, "bader_charges_e": {"F1": -0.85, "Si2": 0.87, "Cl3": -0.7}, "work_function_eV": {"clean": 4.38, "with_it": 4.64}, "d_band_centre_of_the_bonded_atoms_when_clean_eV": 0.95, "largest_move_of_a_slab_atom_Å": 0.21, "wavenumbers_cm-1": "78 95 158 186 217 245 313 400 537", "structure_Å": "F1 0.00 0.00 1.95; Si2 -1.45 -0.33 1.01; Cl3 -2.30 -1.77 2.47; Ti(s) 0.98 0.50 0.03; Si(s) -0.45 -1.53 -0.76; Si(s) -3.42 -0.27 -0.62; Si(s) -1.68 1.76 -0.03; Ti(s) -2.64 -2.60 0.03"}, "doubts": ["Some of these results are doubtful; see the notes after them."], "notes_on_the_results": {"doubts": ["In DFT 2 of its 3 starts didn't stay whole, and the lowest of those became SiF* + Cl*, so this minimum may be a high and short-lived one, whose energy is no guide to how strongly the face binds it."]}, "run_times": ["a search for a fragment's poses with the learned potential PET-MAD (75 atoms): 318 s on 16 vCPUs (Intel Xeon).", "relaxations with a learned potential, and not DFT (75 atoms): 22 s on one shared H100.", "rev-vdW-DF2 relaxation of a slab, 4 runs (72 to 75 atoms): 31 to 145 s each on 16 vCPUs (AMD EPYC).", "rev-vdW-DF2 single point on a slab, with a search for lower electronic states, 3 runs (72 to 75 atoms): 17 to 180 s each on 16 vCPUs (AMD EPYC, Intel Xeon).", "r²SCAN+rVV10 single point on a slab, with a search for lower electronic states, 2 runs (72 to 75 atoms): 89 to 97 s each on 16 vCPUs (AMD EPYC).", "optB88-vdW single point on a slab, with a search for lower electronic states, 2 runs (72 to 75 atoms): 41 to 51 s each on 16 vCPUs (AMD EPYC, Intel Xeon).", "RPBE single point on a slab, with a search for lower electronic states, 2 runs (72 to 75 atoms): 22 to 38 s each on 16 vCPUs (AMD EPYC, Intel Xeon).", "rev-vdW-DF2 force constants of an adsorbate by finite differences in the DFT code (75 atoms): 193 s on 16 vCPUs (Intel Xeon)."]}